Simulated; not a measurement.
{"formula": "V2Ru3Si", "space_group": "Cmmm", "property": "orbital make-up of the electronic states", "method": {"name": "r²SCAN, with Löwdin's projections of the states", "program": "our DFT code", "known_error": "In our tests on 61 crystals, our DFT code and VASP agreed within 0.05 eV on a centre and 1 point on a share nine times in ten, but another choice of orbitals often changes a share by 10 to 60% of itself, and typically moves a centre by 0.1 eV, or by 0.3 for an early metal's d and 0.7 for a metal's p."}, "notes": ["Our DFT code projects the states on free atoms' orbitals, made orthogonal by Löwdin's method, and our own script averages over energy, so counts and shares are approximate.", "A shell's centre is the mean energy of the middle 80% of its filled states, over all its element's atoms, and its marks are the means around their 10% and 90% points. Its count includes its share of the bonds, so a formally empty shell has one too.", "Energies are from the Fermi level, and states are counted down to −12 eV, or −17 for V 3d and Si 3p. A shell may have gaps between its marks, so its centre is a mean and needn't be a level. Weight in a distant band can pull a mark far out, and the centre too.", "Densities of states are of both spins, and are converged to about 5%, except beside narrow peaks and in dips. Those at the Fermi level are averaged over about 0.1 eV, so beside a steep edge they take in its tail.", "The rest of the states lies in shells that aren't named, such as most elements' outer s, or in no orbital, as between the atoms. Most metals' empty p shells aren't projected on, so their neighbours' counts and shares take in part of that weight.", "The remaining notes are on the crystal's structure and ground state.", "r²SCAN can give a metal moments that are too large, or that the real one lacks, and can choose the wrong order."], "values": {"filled_shells": {"V 3d": {"electrons_per_atom": 3.8, "centre_eV": -2.75, "lower_mark_eV": -5.2, "upper_mark_eV": -0.4}, "Ru 4d": {"electrons_per_atom": 7.4, "centre_eV": -3.55, "lower_mark_eV": -5.8, "upper_mark_eV": -1.6}, "Si 3p": {"electrons_per_atom": 2.7, "centre_eV": -5.2, "lower_mark_eV": -7.3, "upper_mark_eV": -2.0}}, "states_at_the_fermi_level_per_eV_per_atom": 0.53, "mean_states_per_eV_per_atom_in_ranges_from_the_fermi_level": {"−1.5 to 0 eV": 0.47, "−0.3 to 0 eV": 0.51, "0 to 0.3 eV": 0.62, "0 to 1.5 eV": 1.39}, "shares_at_the_fermi_level_percent": {"V 3d": 68, "Ru 4d": 28, "Si 3p": 1, "the rest": 3}, "states_at_the_fermi_level_per_eV_per_atom_of_its_element": {"V 3d": 1.08, "Ru 4d": 0.3, "Si 3p": 0.033}}, "structure": {"cell": {"a": 4.172, "b": 12.523, "c": 5.987}, "sites": [["V", "2a", 0, 0, 0], ["V", "2d", 0, 0, 0.5], ["V", "4i", 0, 0.3333, 0], ["Ru", "4l", 0, 0.5, 0.2578], ["Ru", "8n", 0, 0.1694, 0.2615], ["Si", "4j", 0, 0.337, 0.5]], "relaxed_in": "r²SCAN", "starting_structure": "a calculated one from the Alexandria database"}, "ground_state": {"method": "r²SCAN", "program": "our DFT code", "energy_above_hull_meV_per_atom": 23, "magnetic_order": "ferromagnetic"}, "notes_on_the_results": {"notes": ["Within 1.5 eV of the Fermi level the density of states, per eV and atom and averaged over about 0.1 eV, is highest (2.08) at +0.75 eV. Within 1.5 eV of the Fermi level it is lowest (0.34) at −0.85 eV."]}, "run_times": {"this_property": ["Our DFT code, r²SCAN single point with density of states (12 atoms, 486 k-points, 3,179-point k-mesh for the density of states, spin-polarised): 86 s on 16 vCPUs (AMD EPYC)."]}}